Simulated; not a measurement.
{"formula": "RbClO3", "space_group": "R3m", "property": "relaxed structure and ground state", "method": {"name": "AM05", "program": "VASP 6.6.1", "in_general": "The crystal is relaxed with density functional theory in VASP, a plane-wave PAW code, using AM05, a GGA functional, with spin. DFT starts from a learned potential's guess (PET-MAD or PET-OMat) where that lies near the starting structure, and from the starting structure too where the guess goes far. A few collinear magnetic orders are tried wherever a moment survives, and the relaxation keeps the starting symmetry unless such an order lowers it. All this is at 0 K, for perfectly ordered crystals, without zero-point energy, spin–orbit coupling, a Hubbard U or long-range dispersion forces. VASP gives the energies, forces and stresses, and our own optimiser moves the atoms and the cell, with the stress corrected for the finite cutoff."}, "values": {"volume_Å3_per_atom": 19.95, "density_g_per_cm3": 2.81, "band_gap_eV": 5.46, "least_direct_gap_eV": 5.46, "magnetic_order": "none"}, "structure": {"cell": {"a": 5.985, "c": 9.646}, "sites": [["Rb", "3a", 0, 0, 0], ["Cl", "3a", 0, 0, 0.4945], ["O", "9b", 0.1342, 0.8658, 0.4363]], "relaxed_in": "AM05", "starting_structure": "a measured one from the Crystallography Open Database", "before_relaxation": {"space_group": "R3m", "cell": {"a": 6.092, "c": 8.173}, "sites": [["Rb", "3a", 0, 0, 0], ["Cl", "3a", 0, 0, 0.4668], ["O", "9b", 0.1296, 0.8704, 0.3981]]}}, "measured": ["Measured at an unlisted temperature: a = 6.092 Å and c = 8.173 Å (Brunton, Materials Research Bulletin 8, 791, 1973; COD 1524107). The relaxed volume is 13.9% larger. In the measured cell, the relaxed fractional coordinates put every atom within 0.24 Å of its measured place."], "notes_on_the_results": {"notes": ["Relaxed RbClO₃: space group R3m, 5 atoms in the primitive cell, 19.95 Å³ per atom, 2.81 g/cm³", "Neighbours: Rb has 9 O (3 at 3.03 and 6 at 3.17 Å). Cl has 3 O at 1.50 Å. O has 1 Cl at 1.50 Å and 3 Rb (1 at 3.03 and 2 at 3.17 Å).", "DFT ends in this structure from a learned potential's guess, which lay near the starting structure.", "Elemental Cl couldn't be calculated in AM05, so there is no formation energy.", "Elemental O couldn't be calculated in AM05, so there is no formation energy.", "Magnetism: no moments survive from a start with parallel spins.", "Band gap (AM05): 5.46 eV, direct, at the zone-boundary point k = (0, 0, 1.5). Here k is in the reciprocal axes of the conventional cell."]}, "run_times": {"this_calculation": ["VASP, AM05 single point, 2 runs (5 atoms): 12 s (54 k-points, spin-polarised, light settings) and 17 s (243 k-points) on 16 vCPUs.", "The learned potential PET-OMat, finite-difference Hessian to precondition DFT's relaxation, 2 runs (5 atoms): 8 to 10 s each on 4 vCPUs (Intel Xeon).", "VASP, AM05 relaxation, 2 runs (5 atoms): 39 s (50 k-points, 3 steps) and 74 s (54 k-points, 8 steps) on 16 vCPUs (Intel Xeon).", "VASP, AM05 single point with band energies (5 atoms, 108 k-points, bands at 118 k-points): 35 s on 16 vCPUs (AMD EPYC).", "Together these used 48 vCPU-minutes."]}}